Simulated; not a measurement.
{"formula": "Y4Ni3RuSi4", "space_group": "P-4m2", "property": "magnetic ground state among collinear orders", "method": {"name": "r²SCAN", "program": "dft", "known_error": "On metals with no moment on V to Ni or in an f shell in our tests, it told rightly whether a magnet has a net moment or is an antiferromagnet in 4 of 7, gave moments to 7 of 18 that have no magnetic order, and made weak magnets' moments several times too large. Its competing phases and elements may have used any of our builds. Put on one zero, their energies agreed within 0.13 meV per atom in nine of ten, but about one magnetic run in fifty ended in another state."}, "notes": ["The moments are spins alone, and a site's is that within a sphere whose radius is about 0.4 of its atom's shortest bond.", "A label such as Y1 counts that element's sites, in the structure's order.", "The polarisation is averaged over about 0.1 eV."], "caution": "Some of these results are doubtful; see the notes after them.", "values": {"magnetic_order": "ferromagnetic", "kind_of_order_is_decided_in_this_method": false, "net_moment_μB_per_formula_unit": 1.2, "magnetisation_T": 0.065, "site_moments_μB": {"Y1": 0.09, "Y2": 0.09, "Ni1": 0.04, "Ni2": 0.03}, "spin_polarisation_at_fermi_level_percent": 23, "list_of_orders": [{"order": "parallel spins", "energy_meV_per_magnetic_atom": 0}, {"order": "no moments", "energy_meV_per_magnetic_atom": 14.1}]}, "structure": {"cell": {"a": 4.008, "c": 13.39}, "sites": [["Y", "2g", 0, 0.5, 0.1559], ["Y", "2g", 0, 0.5, 0.6673], ["Ni", "1a", 0, 0, 0], ["Ni", "1b", 0.5, 0.5, 0], ["Ni", "1c", 0.5, 0.5, 0.5], ["Ru", "1d", 0, 0, 0.5], ["Si", "2g", 0, 0.5, 0.401], ["Si", "2g", 0, 0.5, 0.9083]], "relaxed_in": "r²SCAN", "starting_structure": "a calculated one, made by putting other elements into a structure from the Materials Project or the Crystallography Open Database and relaxing it with the learned potential PET-OMat"}, "ground_state": {"method": "r²SCAN", "program": "dft", "energy_above_hull_meV_per_atom": 33}, "notes_on_the_results": {"notes": ["By their coarse meshes of k-points, the list's energies can be several meV off.", "The magnetic order is undecided, since a rougher run with opposed spins, which are slight within the atomic spheres, ended near or below parallel spins and wasn't followed up. The values are for the lowest of the other states. DFT often gives a metal weak moments that the real one lacks, so this one's may not be real.", "No state is clearly lower than this one, of those found from six collinear starts. The list's distances and energies, per Y, are from rougher runs with fewer k-points, on the structure relaxed from parallel spins. With the two compared states relaxed and with the full k-points, the best other state lies 9.5 meV per Y higher. Most of the moment lies outside the spheres of the atoms that count as magnetic, so these energies aren't couplings between those atoms' spins. One rougher run, whose opposed spins are slight within the atomic spheres, ended 1.1 meV per Y below parallel spins, and isn't counted among the other states. So parallel spins may lead by less or not at all."]}}